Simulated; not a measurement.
{"formula": "Sc4HfPd5", "space_group": "P4/mmm", "property": "Bader charges", "method": {"name": "r²SCAN, with Bader's analysis of the density", "program": "our DFT code", "known_error": "In our tests on over 100 crystals, our DFT code's and VASP's mean charges of an element differed by 0.01 e in the median, and by about 0.3 e at most, in perchlorates, where our DFT code's match a calculation with all the electrons."}, "notes": ["A Bader charge is not an oxidation state: in a salt it's usually smaller, and in an alloy it also counts how the atoms share the space.", "Our own script averages the atoms' charges, and gives any maximum of the density on a bond between two like atoms of a non-metal or metalloid to those atoms.", "Electrons between the atoms, as in an electride, count as an atom's unless the density has a maximum there.", "The values leave out spin–orbit coupling."], "structure": {"cell": {"a": 3.304, "c": 16.496}, "sites": [["Sc", "2g", 0, 0, 0.2021], ["Sc", "2g", 0, 0, 0.4005], ["Hf", "1a", 0, 0, 0], ["Pd", "1d", 0.5, 0.5, 0.5], ["Pd", "2h", 0.5, 0.5, 0.0956], ["Pd", "2h", 0.5, 0.5, 0.3006]], "relaxed_in": "r²SCAN", "starting_structure": "a calculated one from the Alexandria database"}, "values": {"mean_charges_e": {"Sc": 1.6, "Hf": 1.67, "Pd": -1.61}, "mean_basin_volumes_Å3": {"Sc": 11.0, "Hf": 13.7, "Pd": 24.5}}, "ground_state": {"method": "r²SCAN", "program": "our DFT code", "energy_above_hull_meV_per_atom": 19, "magnetic_order": "none"}, "run_times": {"this_property": ["Our DFT code, r²SCAN single point with Bader charges (10 atoms, 484 k-points): 30 s on 4 vCPUs (AMD EPYC)."]}}